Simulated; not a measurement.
{"fragment": "CH3CH(CH2)NCCH3", "formula": "C5H9N", "face": "CoSi₂(110)", "about": "Part of a network of reactions for the thermal atomic layer deposition of CoSi2 on itself. The slab was cut from the crystal at rev-vdW-DF2's lattice (a = 5.349 Å), and is 7.6 Å thick, with its lowest 60% of atoms held and Co and Si outermost. In rev-vdW-DF2 its surface energy is 16% above that of the lowest face that was tried, (111), at chemical potentials midway between those of the film's equilibria with its two neighbouring solids. In rev-vdW-DF2's tests of this slab with Cl, CO and an adatom, a finer k-mesh than the energies' moved an energy of adsorption by up to 0.03 eV (1.8%), a wider cell (where the site was the same) by 0.02 eV (1.3%), and more held layers by 0.03 eV (1.8%), where the percentages are of those energies' mean size.", "method": "Plane-wave PAW DFT. rev-vdW-DF2 made the structures and vibrations, from starts that learned potentials proposed, and r²SCAN+rVV10, optB88-vdW and RPBE are single points on those structures. optB88-vdW is close kin to rev-vdW-DF2, so their agreement shows little, and RPBE has no dispersion, so it binds large fragments too weakly. A star marks what is adsorbed. Each fragment is alone in its cell on a clean face, where a film that grows is crowded and rough. Energies are electronic, with no zero-point energy unless they say so. The slab is Co30Si60, with its lowest 54 atoms held, in a cell of 1.21 nm² by 25 Å, with a dipole correction. Its k-mesh is 2×2 shifted for structures and 3×3 shifted for energies, which are extrapolated from a Gaussian smearing of 0.2 eV. Each energy had a search for lower electronic states. rev-vdW-DF2's also tested for a magnet, and the other methods have spin only where it found one. Free molecules and solids were relaxed in rev-vdW-DF2 too, in cells and meshes of their own, and each method has one cutoff for them and the slab. Atoms count as bonded within 1.22 times the sum of their covalent radii plus 0.1 Å, and hollows of different stacking aren't told apart. Wavenumbers are with the slab held still, so by the reduced mass the stretch of a bond to one of its atoms is too low, by up to about half where that atom is much the lighter.", "search": "The learned potential PET-MAD relaxed 112 starts, which were made by docking it at random sites. It then tried 96 changes to the lowest. Another learned potential relaxed 144 more starts. DFT relaxed 5 of the proposed structures.", "known_errors": ["Against 9 binding energies of H, O and small molecules on Ru, Rh and Ir, derived from measurements, the mean absolute error was 0.33 eV (29% of the mean size) in rev-vdW-DF2, 0.49 (43%) in r²SCAN+rVV10, 0.33 (29%) in optB88-vdW and 0.29 (25%) in RPBE. In rev-vdW-DF2, all of them were too strong. RPBE's error is mostly that of NH₃ and two alkanes, which it binds too weakly or not at all. In rev-vdW-DF2, 7 differences between them of over 0.2 eV (0.61 on average) were 25% off, and 100% had the right sign. So rev-vdW-DF2 missed our pass mark (0.2 eV and 25%, with differences under 50% off and 85% right in sign). Trends between faces are barely tested. No measured case had a halogen, a precursor or a large ligand, or was on Mo or a compound.", "A random 75 early fragments were searched again, about three times as hard and from another seed. In rev-vdW-DF2 that found a state over 0.1 eV lower (3% of a mean formation energy) in 6 of them, by at most 0.8 eV. The larger ones among them had had about 50 to 65 starts on PET-MAD, where later ones have 112."], "first_starts_that_became_something_else_on_PET-MAD": {"CH3CHCH2* + CH3CN*": 3, "cyclo[CH(CH3)CH2N(CCH3)]*": 2, "CH3C(CH2)NCCH3* + H*": 1}, "formation_energy_eV": {"reaction": "5 CH4(g) + NH3(g) → CH3CH(CH2)NCCH3* + 7 H2(g)", "rev-vdW-DF2": 3.53, "r²SCAN+rVV10": 3.93, "optB88-vdW": 3.42, "RPBE": 5.56, "range": "2.14 eV, 52% of their mean size (0.51 eV without RPBE)", "signs": "agree"}, "in_rev-vdW-DF2": {"bonded": "C to 1 Si; N to 1 Si; C to 1 Co", "bonds_to_the_slab_Å": {"C1–Si(s)": [1.94], "N10–Si(s)": [1.83], "C11–Co(s)": [1.88]}, "own_bonds_Å": {"C1–C4": 1.53, "C4–C6": 1.53, "C4–N10": 1.47, "N10–C11": 1.32, "C11–C12": 1.5}, "bader_charge_e": -1.22, "bader_charges_e": {"C1": -0.62, "C4": 0.34, "C6": 0.02, "N10": -1.45, "C11": 0.35, "C12": 0.01}, "work_function_eV": {"clean": 5.09, "with_it": 4.24}, "d_band_centre_of_the_bonded_atoms_when_clean_eV": -1.17, "largest_move_of_a_slab_atom_Å": 0.28, "poses_and_their_eV_above_it_on_the_structures_mesh": [["C to 1 Si; N to 1 Si; C to 1 Co", 0.0], ["C to 1 Si; N to 1 Co and 1 Si; C to 1 Co and 1 Si", 0.11], ["C to 1 Si (×2); N to 1 Co", 0.12], ["C to 1 Si; N to 1 Si; C to 1 Co", 0.13], ["C to 1 Co and 1 Si (×2); N to 1 Co and 1 Si", 0.15]], "structure_Å": "C1 0.00 0.00 1.81; H2 -0.07 -1.10 1.66; H3 0.91 0.18 2.41; C4 -1.23 0.47 2.58; H5 -1.05 1.49 2.96; C6 -1.57 -0.47 3.74; H7 -1.81 -1.47 3.34; H8 -2.43 -0.11 4.32; H9 -0.71 -0.56 4.41; N10 -2.33 0.56 1.61; C11 -3.44 1.28 1.70; C12 -3.82 1.96 2.98; H13 -4.55 2.76 2.80; H14 -2.94 2.39 3.50; H15 -4.28 1.22 3.65; Si(s) 0.31 0.73 0.04; Si(s) -2.47 -0.24 -0.04; Co(s) -4.41 1.27 0.08"}, "run_times": ["a search for a fragment's poses with the learned potential PET-MAD (105 atoms): 926 s on 16 vCPUs (Intel Xeon).", "relaxations with a learned potential, and not DFT (105 atoms): 29 s on one shared H100.", "rev-vdW-DF2 relaxation of a slab, 6 runs (90 to 105 atoms): 25 to 218 s each on 16 vCPUs (AMD EPYC, Intel Xeon).", "rev-vdW-DF2 single point on a slab, with a search for lower electronic states, 3 runs (90 to 105 atoms): 59 to 479 s each on 16 vCPUs (AMD EPYC, Intel Xeon).", "r²SCAN+rVV10 single point on a slab, with a search for lower electronic states, 2 runs (90 to 105 atoms): 132 to 170 s each on 16 vCPUs (AMD EPYC).", "optB88-vdW single point on a slab, with a search for lower electronic states, 2 runs (90 to 105 atoms): 103 to 154 s each on 16 vCPUs (Intel Xeon).", "RPBE single point on a slab, with a search for lower electronic states, 2 runs (90 to 105 atoms): 38 to 48 s each on 16 vCPUs (AMD EPYC).", "rev-vdW-DF2 force constants of an adsorbate by finite differences in the DFT code, 3 runs (105 atoms): 478 to 632 s each on 16 vCPUs (AMD EPYC, Intel Xeon)."]}